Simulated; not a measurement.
{"formula": "Ti3MnRh2Ga3", "space_group": "P-62m", "property": "electric field gradients and quadrupole couplings", "method": {"name": "r²SCAN", "program": "dft", "known_error": "In our tests on 74 crystals, 83 quadrupole couplings of various elements lay typically 10% from the measured ones, and within 25% four times in five, though small ones can be far off."}, "notes": ["The gradients are for atoms at rest. Vzz is the tensor's principal value of largest size. A coupling is the size of eQVzz/h, for the isotope's tabulated quadrupole moment Q (Stone, IAEA, INDC(NDS)-0833, 2021)."], "caution": "Some of these results are doubtful; see the notes after them.", "values": {"sites": {"Ti": {"Vzz_1e21_V_per_m2": 2.2, "asymmetry": 0.76, "isotope": "49Ti", "quadrupole_coupling_size_MHz": 13.1, "highest_NQR_line_MHz": 2.64}, "Mn": {"Vzz_1e21_V_per_m2": 2.2, "asymmetry": 0.0, "isotope": "55Mn", "quadrupole_coupling_size_MHz": 17.6, "highest_NQR_line_MHz": 5.27}, "Rh": {"Vzz_1e21_V_per_m2": 5.24, "asymmetry": 0.0}, "Ga": {"Vzz_1e21_V_per_m2": 4.66, "asymmetry": 0.37, "Vzz_axis": "along c (towards a neighbouring Ga)", "isotope": "69Ga", "quadrupole_coupling_size_MHz": 19.3, "highest_NQR_line_MHz": 9.85}}}, "structure": {"cell": {"a": 7.11, "c": 2.959}, "sites": [["Ti", "3f", 0.2718, 0, 0], ["Mn", "1b", 0, 0, 0.5], ["Rh", "2c", "1/3", "2/3", 0], ["Ga", "3g", 0.627, 0, 0.5]], "relaxed_in": "r²SCAN", "starting_structure": "a calculated one from the Alexandria database"}, "ground_state": {"method": "r²SCAN", "program": "dft", "energy_above_hull_meV_per_atom": 69, "magnetic_order": "none"}, "notes_on_the_results": {"notes": ["By Löwdin's projections, Ga's p orbital along the axis of Vzz holds 0.77 electrons, and the two across it 0.89 each on average. These counts move charge from anions to cations, so they compare only between sites with like neighbours, and to about 0.03 electron. In our tests an imbalance of under 0.2 electron followed the gradient poorly.", "At Ti, Mn and Rh, a coarser mesh of k-points may change the gradient by up to a quarter, or by 0.04 × 10²¹ V/m² where it is small."]}, "run_times": {"this_property": ["r²SCAN single point with electric field gradients (9 atoms, 4,032 k-points): 25 s on 16 vCPUs (AMD EPYC).", "r²SCAN single point with electric field gradients (9 atoms, 1,701 k-points): 45 s on 4 vCPUs (AMD EPYC).", "r²SCAN single point (9 atoms, 833 k-points): 35 s on 4 vCPUs (AMD EPYC).", "Together these used 12 vCPU-minutes."]}}